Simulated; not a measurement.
{"formula": "Zr6NbRh2", "space_group": "C2/m", "property": "plasma frequency and Fermi velocity", "method": {"name": "r²SCAN", "program": "The DFT code and BoltzTraP2 26.3.1", "known_error": "In our tests on 28 metals, its plasma frequencies missed the measured ones by 13% in the median and were mostly too high, most of all in the magnets Fe and FeSn, at 1.7 and 2.6 times the measured."}, "notes": ["BoltzTraP2 interpolated the bands from 6752 irreducible k-points. The sums over the Fermi surface are at 300 K, without spin–orbit coupling. The plasma frequency is Drude's, unscreened. All electrons are taken to have one mean free path λ, which isn't calculated. Correlations that make electrons heavier are left out."], "values": {"plasma_frequency_eV": 2.88, "rms_fermi_velocity_1e5_m_per_s": 2.87, "resistivity_times_mean_free_path_1e-16_ohm_m2": 18.4, "lowest_plasma_frequency_eV": 2.65, "highest_plasma_frequency_eV": 3.03, "resistivity_times_mean_free_path_along_best_axis_1e-16_ohm_m2": 17.0, "resistivity_times_mean_free_path_along_worst_axis_1e-16_ohm_m2": 20.7}, "structure": {"cell": {"a": 10.553, "b": 4.716, "c": 8.782, "beta": 124.63}, "sites": [["Zr", "4i", 0.0315, 0, 0.353], ["Zr", "4i", 0.3285, 0, 0.1342], ["Zr", "4i", 0.3352, 0, 0.7794], ["Nb", "2a", 0, 0, 0], ["Rh", "4i", 0.3249, 0, 0.4419]], "relaxed_in": "r²SCAN", "starting_structure": "a calculated one from the Alexandria database"}, "ground_state": {"method": "r²SCAN", "program": "dft", "energy_above_hull_meV_per_atom": 82, "magnetic_order": "none"}, "notes_on_the_results": {"notes": ["The plasma frequency is 3.03 eV along b, 2.95 at 17° from c and 2.65 at 17° from the normal to the bc plane, with a root mean square of 2.88. On their own k-mesh, these sums have 0.77 states per eV and atom at the Fermi level.", "The resistivity times λ is 17.0 × 10⁻¹⁶ Ω m² along b, 17.9 at 12° from the normal to the ab plane and 20.7 at 12° from a, with a harmonic mean of 18.4."]}, "run_times": {"this_property": ["r²SCAN single point with band energies, 14 runs (9 atoms, 288 k-points): from 11 s (bands at 113 k-points) to 41 s (bands at 1,217 k-points) on 16 vCPUs (AMD EPYC), summing to 5.9 min.", "BoltzTraP2, band interpolation and Boltzmann transport, 4 runs (9 atoms): from 4 s (7 bands, 113 irreducible k-points) to 41 s (9 bands, 2,434 irreducible k-points) on 4 vCPUs (AMD EPYC), summing to 58 s.", "BoltzTraP2, band interpolation and Boltzmann transport (9 atoms, 9 bands, 6,752 irreducible k-points): 2.1 min on 32 vCPUs (AMD EPYC).", "Together these used 2.8 vCPU-hours."]}}